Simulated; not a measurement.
{"formula": "SrNiHf2N4", "space_group": "Cmcm", "property": "electric field gradients and quadrupole couplings", "method": {"name": "r²SCAN", "program": "our DFT code", "known_error": "In our tests on 74 crystals, none a known magnet or with a U, 83 quadrupole couplings lay typically 10% from the measured ones, but small ones can be far off, and in four salts with nearly degenerate d orbitals Fe's Mössbauer splittings were mostly 1.6 to 3 times too large."}, "notes": ["The gradients are for atoms at rest. Vzz is the tensor's principal value of largest size. A coupling is the size of eQVzz/h, for the isotope's tabulated quadrupole moment Q (Stone, IAEA, INDC(NDS)-0833, 2021). A site's number counts its element's sites in the structure's order.", "Spin–orbit coupling is left out, which can move the gradients at and beside Hf. In our tests it moved some heavy elements' by next to nothing, and Bi's in Bi₂Se₃ by over half.", "The gradient at Ni is less sure than the known error says. In our repeats of gradients over 0.3 × 10²¹ V/m² that passed our other checks, our DFT code's and VASP's sizes differed by over a quarter at 17 of 48 sites of Ni and 12 of 44 of Ir, against 4% of all others.", "The gradients are those of the magnetic state, whose order, uneven filling of the orbitals or slight distortion can give a site a gradient or an asymmetry that the structure's symmetry forbids. Where it makes a site's atoms differ, the largest is given. An NQR line leaves out the hyperfine field of that order, which would split it.", "The remaining notes are on the crystal's structure and ground state.", "r²SCAN can give a metal moments that are too large, or that the real one lacks, and can choose the wrong order."], "caution": "Some of these results are doubtful; see the notes after them.", "values": {"sites": {"Sr": {"Vzz_1e21_V_per_m2": -5.05, "asymmetry": 0.24, "isotope": "87Sr", "quadrupole_coupling_size_MHz": 37.3, "highest_NQR_line_MHz": 6.18}, "Ni": {"Vzz_1e21_V_per_m2": -4.46, "asymmetry": 0.1, "isotope": "61Ni", "quadrupole_coupling_size_MHz": 17.5, "highest_NQR_line_MHz": 8.75}, "Hf": {"Vzz_1e21_V_per_m2": 6.06, "asymmetry": 0.43, "isotope": "177Hf", "quadrupole_coupling_size_MHz": 494, "highest_NQR_line_MHz": 104}, "N1": {"Vzz_1e21_V_per_m2": -1.75, "asymmetry": 0.02, "Vzz_axis": "at 46° to its shortest bond (to Hf)", "isotope": "14N", "quadrupole_coupling_size_MHz": 0.867, "highest_NQR_line_MHz": 0.655}, "N2": {"Vzz_1e21_V_per_m2": 1.57, "asymmetry": 0.95, "Vzz_axis": "along a", "isotope": "14N", "quadrupole_coupling_size_MHz": 0.773, "highest_NQR_line_MHz": 0.763}, "N3": {"Vzz_1e21_V_per_m2": 1.75, "asymmetry": 0.98, "isotope": "14N", "quadrupole_coupling_size_MHz": 0.866, "highest_NQR_line_MHz": 0.862}}}, "structure": {"cell": {"a": 3.284, "b": 11.01, "c": 11.249}, "sites": [["Sr", "4c", 0, 0.1008, 0.25], ["Ni", "4c", 0, 0.8316, 0.25], ["Hf", "8f", 0, 0.3655, 0.0525], ["N", "4a", 0, 0, 0], ["N", "4c", 0, 0.4213, 0.25], ["N", "8f", 0, 0.2587, 0.6043]], "relaxed_in": "r²SCAN", "starting_structure": "a calculated one from the Alexandria database"}, "ground_state": {"method": "r²SCAN", "program": "our DFT code", "energy_above_hull_meV_per_atom": 31, "magnetic_order": "antiferromagnetic"}, "notes_on_the_results": {"notes": ["By Löwdin's projections, N1's p orbital along the axis of Vzz holds 1.47 electrons, and the two across it 1.41 each on average; N2's p orbital along the axis of Vzz holds 1.40 electrons, and the two across it 1.45 each on average; N3's p orbital along the axis of Vzz holds 1.38 electrons, and the two across it 1.45 each on average. These counts move charge from anions to cations, so they compare only between sites with like neighbours, and to about 0.03 electron. In our tests an imbalance of under 0.2 electron followed the gradient poorly.", "At Sr, Ni and Hf, a coarser mesh of k-points may change the gradient by up to a quarter, or by 0.04 × 10²¹ V/m² where it is small.", "Where the asymmetry is near 1, Vzz's sign and axis say little.", "The remaining notes are on the crystal's structure and ground state.", "Without a U, r²SCAN may turn an insulating nitride with moments into a metal: in our tests HSE06 opened a gap of over 0.3 eV in 12 of 40 such metals."]}, "run_times": {"this_property": ["Our DFT code, r²SCAN single point with electric field gradients, 2 runs (16 atoms, spin-polarised): 2.4 min (450 k-points) and 3.4 min (960 k-points) on 16 vCPUs.", "Our DFT code, r²SCAN single point (16 atoms, 576 k-points, spin-polarised): 2.1 min on 16 vCPUs (AMD EPYC).", "Together these used 2.1 vCPU-hours."]}}